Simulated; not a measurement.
{"formula": "AuP3", "space_group": "Pmmn", "property": "electric field gradients and quadrupole couplings", "method": {"name": "r²SCAN", "program": "dft", "known_error": "These runs use's own PAW data, which differ from the ground state's."}, "notes": ["The gradients are for atoms at rest. Vzz is the tensor's principal value of largest size. A coupling is the size of eQVzz/h, for the isotope's tabulated quadrupole moment Q (Stone, IAEA, INDC(NDS)-0833, 2021). A site's number counts its element's sites in the structure's order.", "Spin–orbit coupling is left out, which can move the gradients at and beside Au. In our tests it moved some heavy elements' by next to nothing, and Bi's in Bi₂Se₃ by over half."], "caution": "Some of these results are doubtful; see the notes after them.", "structure": {"origin_choice": 2, "cell": {"a": 3.764, "b": 7.458, "c": 5.526}, "sites": [["Au", "2a", 0.25, 0.25, 0.102], ["P", "2b", 0.25, 0.75, 0.174], ["P", "4e", 0.25, 0.0016, 0.3773]], "relaxed_in": "r²SCAN", "starting_structure": "a calculated one from the Alexandria database"}, "values": {"sites": {"Au": {"Vzz_1e21_V_per_m2": -7.68, "asymmetry": 0.87, "Vzz_axis": "along c", "isotope": "197Au", "quadrupole_coupling_size_MHz": 102, "highest_NQR_line_MHz": 56.8}, "P1": {"Vzz_1e21_V_per_m2": -7.55, "asymmetry": 0.77}, "P2": {"Vzz_1e21_V_per_m2": -7.14, "asymmetry": 0.6}}}, "ground_state": {"method": "r²SCAN", "program": "dft", "energy_above_hull_meV_per_atom": 99, "magnetic_order": "none"}, "notes_on_the_results": {"notes": ["By Löwdin's projections in the DFT code, Au's d orbitals hold 9.61 electrons, and dxy + dx²−y² − (dxz + dyz)/2 − dz² is +0.03, with z along the axis of Vzz. These counts move charge from anions to cations, so they compare only between sites with like neighbours, and to about 0.03 electron. A positive imbalance makes Vzz more positive, but uneven p orbitals, which aren't counted, often outweigh it.", "The gradient at Au is less sure than the known error says. Those of linear gold(I) were 11 to 38% too small, and those of square-planar gold(III) up to 1.9 mm/s off, most of all where the measured one is near zero.", "At P1 and P2, a coarser mesh of k-points may change the gradient by up to a quarter, or by 0.04 × 10²¹ V/m² where it is small.", "Where the asymmetry is near 1, Vzz's sign and axis say little."]}, "run_times": {"this_property": ["r²SCAN single point with electric field gradients (8 atoms, 2,592 k-points): 2.6 min on 4 vCPUs (Intel Xeon).", "r²SCAN single point with electric field gradients on a coarser k-mesh as a check (8 atoms, 1,152 k-points): 36 s on 4 vCPUs (Intel Xeon).", "r²SCAN single point (8 atoms, 600 k-points): 16 s on 4 vCPUs (AMD EPYC).", "Together these used 14 vCPU-minutes."]}}